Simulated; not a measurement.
{"formula": "K3Pm3ThSe8", "space_group": "R-3m", "property": "refractive index and optical absorption", "method": {"name": "r²SCAN+rVV10 by independent particles, moved to HSE06's gap, without excitons, local fields, phonons or spin–orbit coupling", "program": "our DFT code", "known_error": "We have no test with 4f electrons held in the core, and in our tests on 54 other crystals with direct gaps over 1.2 eV, it missed the refractive index measured below the gap by 3% on average."}, "notes": ["The 4f electrons of Pm are held in the core, so every transition from or to them is missing, and the real crystal can absorb light below these onsets.", "The onsets share the error of HSE06's gap. In our tests on six semiconductors with 4f electrons in the core, HSE06's gap was narrower than the measured one, mostly an edge of absorption, by 0.35 eV on average and by up to 0.6.", "The remaining notes are on the crystal's structure and ground state.", "Pm is calculated as trivalent, with its 4f electrons held in the core, so their moment and levels are left out. Its PAW file is pslibrary's, regenerated with an added f projector that was set by agreement with VASP.", "The gap in r²SCAN+rVV10 is usually too narrow, but the 4f levels that are left out, above all Pr's and Tb's, can really lie inside a wide gap, and make the real one narrower still.", "With spin–orbit coupling a gap in r²SCAN+rVV10 is usually too narrow, so it needn't be nearer the real one than the gap without.", "The ground state's values with spin–orbit coupling are our DFT code's without it, plus the changes that VASP finds in r²SCAN, since our DFT code can't add it with our PAW files that hold 4f electrons in the core."], "caution": "Some of these results are doubtful; see the notes after them.", "structure": {"cell": {"a": 8.543, "c": 22.88}, "sites": [["K", "9d", 0.5, 0, 0.5], ["Pm", "9e", 0.5, 0, 0], ["Th", "3a", 0, 0, 0], ["Se", "6c", 0, 0, 0.2628], ["Se", "18h", 0.1653, 0.8347, 0.0697]], "relaxed_in": "r²SCAN+rVV10", "starting_structure": "a calculated one from the Alexandria database"}, "values": {"refractive_index_at_long_wavelengths": 2.29, "electronic_permittivity": 5.24, "refractive_index_at_589_nm": 2.45, "refractive_index_at_589_nm_by_polarisation": {"across c": 2.53, "along c": 2.29}, "birefringence_at_long_wavelengths": 0.176, "birefringence_at_589_nm": 0.242, "abbe_number": null, "onset_of_direct_absorption_at_1_per_μm_eV": 3.15, "onset_above_band_gap_eV": 0.4, "onset_of_direct_absorption_at_10_per_μm_eV": 3.35, "direct_absorption_at_589_nm_per_μm": 0, "efficiency_of_an_ideal_solar_cell_0.5_μm_thick_by_direct_absorption_percent": 3.1}, "ground_state": {"method": "r²SCAN+rVV10", "program": "our DFT code", "energy_above_hull_meV_per_atom": 24, "magnetic_order_without_4f_moments": "none"}, "notes_on_the_results": {"notes": ["Every transition is moved up by 0.44 eV, which makes the least direct gap 2.74 eV, as in HSE06. That is also its band gap.", "The transition across r²SCAN+rVV10's least direct gap, at Γ, is weak: its Kane energy 2|p|²/m is 0.02 eV, as a mean over polarisations (0.02 across c and 0.00 along c). That is summed over the 2 transitions within about 0.03 eV of the lowest. The first transition at that point whose mean Kane energy is 1 eV or more lies 0.50 eV higher.", "Direct absorption that is under 1 per μm, but can still matter in a thick piece, begins at the least direct gap of 2.74 eV.", "Some polarisation reaches 1 per μm at 3.13 eV, and at 3.24 eV all of them do, a spread of 0.11 eV. By axis, it is first reached at 3.13 eV across c and 3.24 eV along c.", "Up to 10 eV, the mean ε₂, smoothed by 0.1 eV, has peaks of 7.8 at 3.9 eV and 8.3 at 6.8 eV.", "The mean index rises by 0.1545 from 656 to 486 nm, for an Abbe number of 9.4, which doesn't count, since the crystal absorbs at or near those wavelengths.", "Sunlight (AM1.5G) offers 3.6 mA/cm² above the band gap of 2.74 eV, of which a film 500 nm thick on a mirror, with no reflection at its front, absorbs 1.4. With only the radiative loss of a perfect absorber with that gap, a film's efficiency would be 3.1%.", "Spin–orbit coupling, which is left out, narrows the least direct gap by an estimated 0.15 eV, and may move the onsets by as much.", "The remaining notes are on the crystal's structure and ground state.", "The ground state's band edges weren't searched for again with spin–orbit coupling, so its gap with that may be too wide."]}, "run_times": {"this_property": ["Our DFT code, HSE06 single point with band energies (15 atoms, 25 k-points, bands at 3 k-points): 3.4 min on 16 vCPUs (Intel Xeon).", "Our DFT code, r²SCAN+rVV10 single point with independent-particle optics (15 atoms, 50 k-points, 211 bands, k·p interpolation between the k-points): 3.1 min on 4 vCPUs (Intel Xeon).", "Our DFT code, r²SCAN+rVV10 single point with independent-particle optics (15 atoms, 50 k-points, 1 k-point for the optics, 57 empty bands): 80 s on 4 vCPUs (Intel Xeon).", "Together these used 72 vCPU-minutes."]}}